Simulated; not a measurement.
{"defect": "Si in place of Ga", "passivant": "H", "place": "3.3 Å into the GaN from interface 1, the Ga face, (0001), of GaN under Si₃N₄", "stack": "Si₃N₄ on the polar faces of GaN", "series": ["H beside an impurity on one Ga site of GaN (at Ga120) in a stack of Si₃N₄ on the polar faces of GaN, by the impurity", "H beside Si on the Ga site of GaN in a stack of Si₃N₄ on the polar faces of GaN, by its depth at interface 1, the Ga face, (0001), of GaN under Si₃N₄"], "model": "The clean cell has 292 atoms and is 11.5 × 11.5 Å in the plane. It repeats 12 Å of GaN and 11 Å of amorphous Si₃N₄, with no vacuum. In the plane the GaN has r²SCAN's lattice constant (a = 3.184 Å). The film is one small network of about 3.0 g/cm³, which stands in for the glass. 10% of its atoms are H, which its band edges and permittivity leave out. Interface 1 has 13 Ga–N bonds to the film. Interface 2 has seven N–Si bonds to the film, with three threefold N atoms left unbonded to it. Both faces' bonding was chosen by counting electrons, to fill every bond and to offset the crystal's polarisation. In r²SCAN the highest filled level, which lies mostly on N in the film, is 0.4 eV over the channel's valence edge. The cell has one twofold N atom, five fourfold N atoms and one fivefold Si atom. The cell is one of 48 networks that were annealed by switching bonds under a model of springs, with 21 H atoms on chosen sorts of site. The learned potential PET-MAD relaxed the lowest, and r²SCAN chose among eight for a low energy, a clean gap, a small field in the channel and a usual density. The cell was aged until 47 anneals and pushes with PET-MAD proposed nothing that r²SCAN put 0.01 eV lower. r²SCAN then relaxed its atoms and its period. A real interface has many local structures, and this is only one.", "method": "Plane-wave PAW DFT in our DFT code, with waves that fade out about a cutoff of 510 eV and end at 561, the one k-point (¼, ¼, ¼) and 0.01 eV of Gaussian smearing. The meta-GGA r²SCAN and the screened hybrid HSE06 each relaxed all the atoms, at a fixed lattice. The learned potential PET-MAD, which knows no charge, relaxed 52 starts of the bare defect and 84 with the passivant, and proposed their forms. Rough neutral single points, and then the relaxed states' orbitals, suggested which charges could be stable with the Fermi level between about 0.0 and 3.5 eV on HSE06's scale below. No charge past ±4 was tried, nor past ±2 in a cell that differs from the clean one only by an O atom or an added H. r²SCAN relaxed the likeliest forms, and any that were built by rule, with the charge +1, 0 or −1 when bare and +2, +1 or 0 with the passivant. In each charge that the bare defect or the passivated one held, it also relaxed any new form among the lowest two that another learned potential found from those forms and 32 or more distortions. For the bare and the passivated defect that search had two rounds, whose starts and forms are counted together, repeats included. The second had more and other distortions, and handed up to twice as many forms to r²SCAN. HSE06 relaxed the lowest of them, and further starts. Each charge's lowest state was then solved again with a free spin and a search for lower electronic states. A charge counts only if it stays at the defect, and its periodic images are removed by this study's own solution of Komsa and Pasquarello's model for layered dielectrics. The single points are only of the charges that HSE06 holds. So small a cell can't show a shallow level. A layer's band edges are calculated apart, in the same functional on a k-mesh, and lined up by the potential at its inner atoms. They are the bulk material's, and lack a thin layer's confinement, though a monolayer's are those of the lone sheet. A crystal's have r²SCAN's shift from spin–orbit coupling, which nothing else has, and a glass's lie in the tails of its bands. No energy has vibrations or temperature.", "known_errors": "Against 10 measured activation energies of H₂'s reaction with dangling bonds and of the H's loss, with zero-point terms, HSE06 was 0.35 eV off on average (16% of their size). That missed our marks, but beat predicting no change between like cases. The others' mean misses were: HISS 0.36 eV (17%), r²SCAN 0.39 eV (18%). At the Si and Ge of a channel, its barriers counted from H₂ in the gas were on average 0.33 eV too low (21%), and its energies to free an H atom 0.48 eV too high (18%). Some of the measured barriers count from H₂ dissolved in the oxide, which could move that first error by 0.1 eV (6%) either way. Those are all in Si, SiGe, SiC or SiO₂, and no other material's, passivant's or step's energy was checked. r²SCAN's anharmonic X–H stretches were on average 2.6% from 12 measured ones, some of them on free surfaces. That failed our check, as it did no better between like cases than predicting no change. Against 10 measured levels of dangling bonds at Si and SiC under SiO₂, HSE06 was 0.58 eV off on average (28% of the gap). That failed our check, as it did no better between like cases than predicting no change. On Si its +1/0 levels were on average 0.31 eV too low (28%), and its 0/−1 levels 0.13 eV too high (12%). On SiC those of a C adatom over a second-layer C, which may not be the measured centre, were 2.01 eV too high (62%). On the hollow site, which was tried afterwards, its +1/0 level was 0.43 eV too low (13%), and its 0/−1 level 0.92 eV too high (28%). Against 46 measured levels of main-group defects in bulk crystals, placed in the middle of such stacks' channels, HSE06 gave a value for 43, and was 0.13 eV off on average (7% of the gap). That missed our marks, but beat predicting no change between like cases. Against 24 measured levels of transition metals placed likewise, HSE06 was 0.18 eV off on average (13% of the gap). That passed our check. Against 9 measured levels in insulators, which are less surely assigned, HSE06 gave a value for 7, and was 0.54 eV off on average (8% of the insulator's calculated gap), mostly too low. That missed our marks, but beat predicting no change between like cases. Against 36 measured valence offsets at insulators, HSE06 was 0.73 eV off on average (36% of their size), mostly too low. That missed our marks, but beat predicting no change between like cases. HSE06's isotropic hyperfine couplings were a median of 22% from 9 measured ones. That missed our marks, but beat predicting no change between like cases. This stack's HSE06 barrier for holes from amorphous Si₃N₄ into GaN, at its (0001) face, is 0.10 eV (23%) over the median of 4 laboratories' measurements, which span 1.6 eV. This stack's HSE06 barrier for holes from GaN into amorphous Si₃N₄, at its (000-1) face, is 0.51 eV (11% of the latter layer's calculated gap) under the median of 2 laboratories' measurements. At the nitride's K centre (a dangling bond on Si with three N behind it), HSE06 had the neutral's spin on that Si, as measured, at 6 of 6 sites, and the measured negative U at 2 of 6 sites (with no value at 1). The mean of its two levels was 1.22 eV too low (27% of the gap). This is no independent check. A 4×4 k-mesh moved r²SCAN's formation energies of seven defects by up to 0.03 eV (about 1%) in a stack on Si that is 12 Å wide, and a Si vacancy's by 0.18 eV (about 5%) in one of 11 Å. The search for forms had one round unless the method says two, and it can miss a lower one, above all in a glass. After one round, a harder search put some charge over 0.1 eV lower in r²SCAN in 18 of 70 random defects, by 0.55 eV on average (19% of those formation energies) and up to 1.3. After two, a third round did so in 8 of 50 others, by 0.47 eV on average (23% of those formation energies) and up to 1.0. A state with fewer than two unpaired electrons had our DFT code's light search for lower electronic states, and its standard one lowered none of 180 such states. In 139 defects, VASP's r²SCAN levels on the same structures differed by 0.02 eV on average (0.8% of the first layer's HSE06 gap). In 73 cases drawn at random, a wider search from another seed found a passivated form over 0.1 eV lower in r²SCAN for 21, by up to 3.44 eV (74% of its binding energy). In 69 cases, VASP's r²SCAN binding energy on the same structures differed by 0.03 eV on average (0.5%).", "notes": ["In HSE06's charge +2 and +1 the passivant isn't bonded to Si293, as it is in the rest. A level between the two sorts moves the passivant, which may have a barrier.", "The lone interstitial: In HSE06's charge +1 it brings the new bonds N5–Ga50 and N65–H293.", "In HSE06 the valence band of amorphous Si₃N₄ reaches into the gap of GaN, to 0.55 eV, so a level or a Fermi level under that lies in that band.", "Bare: At a level outside the gap of GaN, one of the two charges would in time give its carrier to those bands. It stays at the defect here, since this thin cell's gap is wider or its own atoms hold it.", "With the passivant: In charge +1 it lies 2.3 Å into the GaN from interface 1, the Ga face, (0001), of GaN under Si₃N₄."], "conventions": "Edges, levels and orbitals count from each functional's own valence edge of GaN, where that layer comes nearest to the bare defect, though a lone interstitial inside that layer counts from the edge at its own place. A built-in field makes that edge vary with depth, which moves any energy that changes the charge. A binding energy is what it takes to remove the passivant, and a reaction energy is negative where passivation gives energy off. An energy at an edge or at mid-gap has the Fermi level there in GaN, and each defect in its lowest held charge. Atoms keep their numbers in the clean stack, added ones follow those, and z runs across the layers. Each near atom is at its periodic image nearest the defect, so a bond may cross the cell's edge. An IAO charge is an atom's charge in our DFT code's intrinsic atomic orbitals.", "band_edges_eV": {"HSE06": {"GaN": {"valence": 0.0, "conduction": 3.21}, "amorphous Si₃N₄": {"valence": 0.55, "conduction": 4.99}}, "HISS": {"GaN": {"valence": 0.0, "conduction": 4.06}, "amorphous Si₃N₄": {"valence": 0.45, "conduction": 5.72}}, "TASK": {"GaN": {"valence": 0.0, "conduction": 3.11}, "amorphous Si₃N₄": {"valence": 0.64, "conduction": 5.15}}, "r²SCAN": {"GaN": {"valence": 0.0, "conduction": 2.36}, "amorphous Si₃N₄": {"valence": 0.61, "conduction": 4.16}}, "G₀W₀ from HSE06, in the bulk crystal, on HSE06's scale, with no like correction to the defect's levels": {"known_error": "G₀W₀'s edges aren't shown to be better than the hybrids'. It has no vertex terms or vibrations, its gap of Si is 1.41 eV, or 26% over the 1.12 measured at room temperature, and a start from r²SCAN made seven crystals' gaps 6 to 15% narrower.", "GaN": {"valence": -0.8, "conduction": 3.11}}}, "binding_energy_eV": {"against a free H atom": {"with both in charge +1": {"HSE06": 0.83, "HISS": 0.9, "r²SCAN": 0.93}, "with both in charge 0": {"HSE06": 1.43, "HISS": 1.38, "r²SCAN": 1.47}, "at the valence edge": {"HSE06": 3.34, "HISS": 3.85, "r²SCAN": 2.8}, "at mid-gap": {"HSE06": 1.74, "HISS": 1.82, "r²SCAN": 1.62}, "at the conduction edge": {"HSE06": 1.25, "HISS": 1.37, "r²SCAN": 1.07}}, "against interstitial H, as found at one place 4.9 Å into the GaN": {"at the valence edge, where HSE06 gives that the charge +1": {"HSE06": -0.38, "r²SCAN": -0.33}, "at mid-gap, where HSE06 gives that the charge +1": {"HSE06": -0.38, "r²SCAN": -0.33}, "at the conduction edge, where HSE06 gives that the charge +1": {"HSE06": 0.75, "r²SCAN": 0.3}}}, "reaction_energy_at_mid-gap_eV": {"exchanging atoms with H₂ molecules": {"HSE06": 0.53, "HISS": 0.44, "r²SCAN": 0.71}}, "effect on the gap of GaN": {"bare, it has the charge +1 across the gap, as a fixed charge or an ionised donor; with the passivant, it has a deep level in the gap": ["HSE06", "TASK", "r²SCAN"], "bare, it has a deep level in the gap; with the passivant, it has a deep level in the gap": ["HISS"]}, "lowest_held_charges_as_the_Fermi_level_rises_through_that_gap": {"bare": {"HSE06": ["+1"], "HISS": ["+1", "0", "−1"], "TASK": ["+1"], "r²SCAN": ["+1"]}, "passivated": {"HSE06": ["+2", "+1", "0"], "HISS": ["+2", "+1", "0"], "TASK": ["+2", "+1", "0"], "r²SCAN": ["+2", "+1", "0"]}}, "charge_transition_levels_eV": {"bare": {"+1/0": {"HSE06": 3.39, "HISS": 3.86, "TASK": 3.13, "r²SCAN": 2.76}, "0/−1": {"HSE06": 3.49, "HISS": 4.05, "TASK": 3.18, "r²SCAN": 2.88}}, "passivated": {"+2/+1": {"HSE06": 2.51, "HISS": 2.95, "TASK": 2.12, "r²SCAN": 1.87}, "+1/0": {"HSE06": 2.79, "HISS": 3.37, "TASK": 2.26, "r²SCAN": 2.22}}}, "agreement_of_the_functionals": {"spread_of_the_binding_energy_at_mid-gap": "0.20 eV, or 11% of HSE06's binding energy", "all_give_the_reaction_with_the_elements_one_sign": true}, "bare_at_mid-gap_in_HSE06": [{"charge": "+1", "net_spin_moment_mu_B": 0, "atoms": [{"atom": "Si293", "bonds_angstrom": {"N97": 1.775, "N105": 1.781, "N104": 1.796, "N135": 1.836}, "bond_angles_degrees": [107.3, 107.4, 109.8, 109.8, 109.9, 112.4], "iao_charge": 1.42}], "new_bonds_angstrom": {"N97–Si293": 1.77, "N104–Si293": 1.8, "N105–Si293": 1.78, "N135–Si293": 1.84}, "largest_move_of_a_host_atom_angstrom": {"within 5 Å": 0.23, "beyond": 0.06}, "included_correction_for_periodic_images_eV": 0.11}], "passivated_in_HSE06": [{"charge": "+2", "net_spin_moment_mu_B": 0, "atoms": [{"atom": "Si293", "bonds_angstrom": {"N105": 1.754, "N104": 1.761, "N97": 1.771, "N135": 1.832}, "bond_angles_degrees": [104.3, 108.7, 109.3, 109.4, 112.1, 112.8], "iao_charge": 1.45}, {"atom": "H294", "bonds_angstrom": {"N135": 1.016}, "iao_charge": 0.26}, {"atom": "N135", "bonds_angstrom": {"H294": 1.016, "Si293": 1.832, "Ga149": 2.005, "Ga150": 2.09}, "bond_angles_degrees": [99.7, 99.9, 111.2, 111.9, 113.3, 119.6], "iao_charge": -0.83, "iao_charge_in_the_clean_stack": -0.83}, {"atom": "Ga142", "bonds_angstrom": {"N240": 1.866, "N126": 1.889, "N121": 1.907}, "bond_angles_degrees": [109.6, 112.7, 135.2], "iao_charge": 0.9, "iao_charge_in_the_clean_stack": 0.89}], "new_bonds_angstrom": {"N97–Si293": 1.77, "N104–Si293": 1.76, "N105–Si293": 1.75, "N135–Si293": 1.83, "N135–H294": 1.02}, "broken_bonds_angstrom": {"N135–Ga142": 3.07}, "largest_move_of_a_host_atom_angstrom": {"within 5 Å": 0.66, "beyond": 0.08}, "included_correction_for_periodic_images_eV": 0.41, "near_atoms_angstrom": {"Si293": [-0.36, -0.96, -0.52], "H294": [0.38, -0.49, 1.54], "N135": [-0.51, -0.92, 1.31], "N97": [1.3, -0.52, -0.98], "N105": [-1.54, 0.21, -1.08], "Ga106": [1.9, 1.28, -0.35], "Ga114": [-1.16, 2.07, -0.45], "N129": [-1.18, 2.09, 1.49], "N121": [1.94, 1.25, 1.65], "N91": [0.61, 2.58, -1.02], "Ga150": [-1.81, 0.44, 2.21], "N104": [-0.7, -2.6, -1.08], "Ga111": [2.77, -1.76, -0.39], "Ga82": [1.45, -0.47, -3.05], "Ga119": [-3.39, -0.24, -0.46], "Ga142": [2.2, -0.35, 2.65], "Ga136": [0.57, 2.57, 2.25], "Ga90": [-1.6, 0.29, -3.08], "Ga149": [-0.72, -2.77, 2.06], "N126": [2.87, -1.77, 1.58], "N240": [2.42, -0.77, 4.45]}}, {"charge": "+1", "net_spin_moment_mu_B": 1, "atoms": [{"atom": "Si293", "bonds_angstrom": {"N105": 1.759, "N104": 1.768, "N97": 1.775, "N135": 1.789}, "bond_angles_degrees": [103.5, 106.8, 109.5, 111.6, 112.4, 112.9], "iao_charge": 1.45}, {"atom": "H294", "bonds_angstrom": {"N135": 1.032, "Ga142": 1.939}, "bond_angles_degrees": [167.9], "iao_charge": 0.24}, {"atom": "Ga142", "bonds_angstrom": {"H294": 1.939, "N240": 1.954, "N126": 1.982, "N121": 2.03}, "bond_angles_degrees": [82.7, 91.4, 103.9, 105.0, 128.5, 137.8], "iao_charge": 0.58, "iao_charge_in_the_clean_stack": 0.89}, {"atom": "N135", "bonds_angstrom": {"H294": 1.032, "Si293": 1.789, "Ga149": 1.981, "Ga150": 2.062}, "bond_angles_degrees": [94.7, 99.9, 107.3, 112.8, 114.8, 122.2], "iao_charge": -0.85, "iao_charge_in_the_clean_stack": -0.83}], "new_bonds_angstrom": {"N97–Si293": 1.78, "N104–Si293": 1.77, "N105–Si293": 1.76, "N135–Si293": 1.79, "N135–H294": 1.03, "Ga142–H294": 1.94}, "broken_bonds_angstrom": {"N135–Ga142": 2.96}, "largest_move_of_a_host_atom_angstrom": {"within 5 Å": 0.6, "beyond": 0.09}, "hirshfeld_spins": {"Ga142": 0.38, "N121": 0.1, "N135": 0.09, "N240": 0.07}, "hyperfine_couplings_MHz": [{"atom": "Ga142", "isotope": "Ga-69", "isotropic": 2517.0, "principal_values": [2421.7, 2425.4, 2703.9]}, {"atom": "N135", "isotope": "N-14", "isotropic": 52.1, "principal_values": [47.2, 47.6, 61.7]}, {"atom": "H294", "isotope": "H-1", "isotropic": -30.7, "principal_values": [-57.8, -55.3, 21.0]}, {"atom": "N121", "isotope": "N-14", "isotropic": 42.9, "principal_values": [37.9, 38.1, 52.6]}], "localised_orbitals": [{"eV": 1.77, "spin": "up", "filling": 1.0, "share_on_the_near_atoms": 0.73, "largest_shares": {"Ga142": 0.29, "H294": 0.18, "N121": 0.1, "N240": 0.09}}], "included_correction_for_periodic_images_eV": 0.1}, {"charge": "0", "net_spin_moment_mu_B": 0, "atoms": [{"atom": "Si293", "bonds_angstrom": {"H294": 1.572, "N97": 1.814, "N105": 1.824, "N135": 1.89, "N104": 1.971}, "iao_charge": 1.32}, {"atom": "H294", "bonds_angstrom": {"Si293": 1.572, "Ga106": 1.887}, "bond_angles_degrees": [111.0], "iao_charge": -0.25}], "new_bonds_angstrom": {"N97–Si293": 1.81, "N104–Si293": 1.97, "N105–Si293": 1.82, "Ga106–H294": 1.89, "N135–Si293": 1.89, "Si293–H294": 1.57}, "largest_move_of_a_host_atom_angstrom": {"within 5 Å": 0.24, "beyond": 0.11}, "localised_orbitals": [{"eV": 0.45, "spin": "both", "filling": 1.0, "share_on_the_near_atoms": 0.75, "largest_shares": {"H294": 0.29, "N97": 0.09, "N135": 0.09, "N105": 0.08}}], "included_correction_for_periodic_images_eV": 0.0}], "hydrogen's_vibrations_in_r²SCAN": {"charge": "+2", "stretches_with_only_that_bond's_atoms_moving_per_cm": [{"bond": "N135–H294", "length_angstrom": 1.018, "with_H": {"harmonic": 3418, "anharmonic_fundamental": 3247}, "with_D": {"harmonic": 2498, "anharmonic_fundamental": 2406}}], "harmonic_modes_of_its_H_with_all_other_atoms_held_per_cm": [692, 952, 3318], "their_zero_point_energy_eV": {"H": 0.308, "D": 0.218}}, "higher_forms_with_the_passivant": {"charge +2": {"r²SCAN": [{"eV_higher": 0.49, "net_spin_moment_mu_B": 0, "new_bonds_angstrom": {"N91–H294": 1.01, "N97–Si293": 1.78, "N104–Si293": 1.8, "N105–Si293": 1.79, "N135–Si293": 1.83}, "broken_bonds_angstrom": {"Ga76–N91": 2.97}}, {"eV_higher": 0.55, "net_spin_moment_mu_B": 0, "new_bonds_angstrom": {"N1–Ga46": 2.12, "N61–H294": 1.02, "N97–Si293": 1.77, "N104–Si293": 1.8, "N105–Si293": 1.79, "N135–Si293": 1.83}, "broken_bonds_angstrom": {"Ga46–N61": 2.93}}, {"eV_higher": 0.76, "net_spin_moment_mu_B": 0, "new_bonds_angstrom": {"N97–Si293": 1.77, "N104–Si293": 1.79, "N105–Si293": 1.8, "N105–H294": 1.02, "N135–Si293": 1.79}, "broken_bonds_angstrom": {"Ga90–N105": 2.96}}, {"eV_higher": 0.83, "net_spin_moment_mu_B": 0, "new_bonds_angstrom": {"N91–H294": 1.02, "N97–Si293": 1.79, "N104–Si293": 1.79, "N105–Si293": 1.78, "Ga106–H294": 1.91, "N135–Si293": 1.83}, "broken_bonds_angstrom": {"N91–Ga106": 2.72}}, {"eV_higher": 0.89, "net_spin_moment_mu_B": 0, "new_bonds_angstrom": {"N91–H294": 1.02, "N97–Si293": 1.78, "N104–Si293": 1.79, "N105–Si293": 1.78, "Ga107–H294": 1.89, "N135–Si293": 1.84}, "broken_bonds_angstrom": {"N91–Ga107": 2.68}}, {"eV_higher": 0.94, "net_spin_moment_mu_B": 0, "new_bonds_angstrom": {"N91–H294": 1.03, "N97–Si293": 1.78, "N104–Si293": 1.79, "N105–Si293": 1.78, "N135–Si293": 1.83}}, {"eV_higher": 1.01, "net_spin_moment_mu_B": 0, "new_bonds_angstrom": {"N97–Si293": 1.79, "N97–H294": 1.02, "N104–Si293": 1.78, "N105–Si293": 1.75, "Ga111–H294": 1.92, "N135–Si293": 1.82}, "broken_bonds_angstrom": {"N97–Ga111": 2.81}}]}, "charge +1": {"r²SCAN": [{"eV_higher": 1.52, "net_spin_moment_mu_B": 1, "new_bonds_angstrom": {"N97–Si293": 1.79, "N104–Si293": 1.82, "N105–Si293": 1.79, "N135–Si293": 1.86}}]}, "charge 0": {"HSE06": [{"eV_higher": 0.1, "net_spin_moment_mu_B": 0, "new_bonds_angstrom": {"N97–Si293": 1.77, "N104–Si293": 1.76, "N105–Si293": 1.76, "N135–Si293": 1.72, "N135–H294": 1.01}, "broken_bonds_angstrom": {"N135–Ga142": 2.81}}], "r²SCAN": [{"eV_higher": 0.12, "net_spin_moment_mu_B": 0, "new_bonds_angstrom": {"N97–Si293": 1.78, "N104–Si293": 1.76, "N105–Si293": 1.76, "N135–Si293": 1.73, "N135–H294": 1.02}, "broken_bonds_angstrom": {"N135–Ga142": 2.82}}, {"eV_higher": 0.24, "net_spin_moment_mu_B": 0, "new_bonds_angstrom": {"Ga77–H294": 1.92, "Ga82–H294": 1.71, "N97–Si293": 1.74, "N104–Si293": 1.8, "N105–Si293": 1.78, "N135–Si293": 1.85}}]}}, "run_times": ["r²SCAN relaxation in our DFT code, 19 runs (292 to 293 atoms): 60 to 903 s each on 16 vCPUs (AMD EPYC, Intel Xeon).", "search of the defect's forms with the learned potential PET-MAD, 6 runs (292 to 293 atoms): 177 to 890 s each on 16 vCPUs (AMD EPYC, Intel Xeon).", "r²SCAN single point with a search for lower states in our DFT code, 4 runs (292 to 293 atoms): 124 to 408 s each on 16 vCPUs (AMD EPYC, Intel Xeon).", "r²SCAN rough single points on the proposed forms in our DFT code, 18 runs (292 to 293 atoms): 91 to 339 s each on 16 vCPUs (AMD EPYC, AMD EPYC 9755, AMD EPYC 9R45, Intel Xeon, Intel Xeon 6975P-C).", "r²SCAN relaxation in our DFT code, 39 runs (292 to 293 atoms): 11 to 25 s each on one H100.", "relaxations with a learned potential, and not DFT, 18 runs (292 to 293 atoms): 6 to 24 s each on one shared H100.", "r²SCAN single point with a search for lower states in our DFT code, 7 runs (292 to 293 atoms): 12 to 23 s each on one H100.", "HSE06 relaxation in our DFT code (292 atoms): 520 s on 16 vCPUs (AMD EPYC).", "HSE06 single point with a search for lower states in our DFT code (292 atoms): 599 s on 32 vCPUs (AMD EPYC).", "HSE06 relaxation in our DFT code, 10 runs (292 to 293 atoms): 16 to 27 s each on one H100.", "HSE06 single point with a search for lower states in our DFT code, 9 runs (292 to 293 atoms): 38 to 63 s each on one H100.", "HISS single point with a search for lower states in our DFT code, 6 runs (292 to 293 atoms): 52 to 70 s each on one H100.", "HISS single point with a search for lower states in our DFT code (292 atoms): 620 s on 32 vCPUs (AMD EPYC).", "TASK single point with a search for lower states in our DFT code, 6 runs (292 to 293 atoms): 13 to 19 s each on one H100.", "TASK single point with a search for lower states in our DFT code (292 atoms): 135 s on 16 vCPUs (AMD EPYC).", "r²SCAN displacements of hydrogen in our DFT code (293 atoms): 832 s on 16 vCPUs (Intel Xeon 6975P-C)."]}